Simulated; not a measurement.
{"material": "amorphous SiO₂/largely crystalline HfO₂ with an oxide layer of 50% Cs and 50% Tl", "family": "dipole layers between amorphous silica and largely crystalline hafnia", "design": {"dopant": "Tl", "codopant": "Cs", "share": 50}, "added_cations_1e14_per_cm2": {"Cs": 3.63, "Tl": 3.63}, "method": "Learned potentials made this structure. NEP89 quenched the two films, and PET-MAD relaxed them, and then, with every mass set to 25 u, melted the middle of the stack at 5000 K, held it at 3200 K for 4.5 ps, cooled it to 1400 K in 9 ps and then to 100 K, and relaxed it. r²SCAN at 500 eV (PAW, Γ point, dipole correction) then relaxed it for up to 12 steps, towards 0.12 eV/Å. Atoms tagged 0 stayed where the potentials put them, and those tagged 2 moved as one body. The undoped stacks' and crystalline oxides' values were calculated beforehand in the DFT code, with the same PAW files. A threshold shift is the vacuum step of a blank, which is the same stack with a layer of HfO₂, less this stack's.", "check_against_measurements": "This method missed its check: for six elements, differences between mean shifts were 0.32 V off, where 0.25 was allowed and predicting no change gives 0.44. That supports a large change's direction, and not its size. The other quantities are unchecked. No measured shift was compared for Cs. No measured shift was compared for Tl.", "limits": "There is no silicon channel, gate metal or fixed charge, and the layer was put at the interface by hand. The potentials have no explicit long-range electrostatics. PET-MAD's energies favour large dipoles more than r²SCAN's do, so it probably exaggerates differences between layers. The slab's free faces can set its gap. The melt's height is fixed by an assumed volume for each oxide, which the added thickness mostly repeats.", "note": "This is one small glass. Its step scatters from glass to glass by 0.6 to 1.2 V, depending on the layer, so only the mean of many is a prediction. A state's shares are as the DFT code divides it among the atoms, and another division would give other shares.", "zero_of_the_shifts": "The blank only adds HfO₂ to HfO₂, which should shift nothing, yet its vacuum step lies 0.26 ± 0.05 V from that of the stack with no layer, for an unknown cause. So the zero of these shifts is unsure by about that much, and those from the blank were mostly more negative than the measured ones.", "threshold_shift_of_all_cells_V": {"mean": -1.722, "standard_error": 0.103, "cells": 122, "mean_from_the_stack_with_no_layer": -1.457}, "r2SCAN": {"vacuum_step_hafnia_less_silica_eV": 0.962, "slab_gap_eV": 2.704, "highest_filled_state_shares": {"O": 0.5, "Si": 0.0, "Hf": 0.04, "Tl": 0.42, "Cs": 0.03}, "lowest_empty_state_shares": {"O": 0.67, "Si": 0.22, "Hf": 0.0, "Tl": 0.04, "Cs": 0.07}, "threshold_shift_V": -2.252, "largest_force_left_eV_per_angstrom": 0.043, "dopants": {"Cs": {"effective_coordination_number": 4.49, "oxygen_bond_angstrom": 3.106, "share_of_its_oxygens_on_Si": 0.47, "share_of_its_oxygens_on_Hf": 0.59}, "Tl": {"effective_coordination_number": 3.21, "oxygen_bond_angstrom": 2.431, "share_of_its_oxygens_on_Si": 0.0, "share_of_its_oxygens_on_Hf": 1.0}}, "Si_O_Si_bridges": 47, "oxygens_on_one_Si": 2, "O_O_bonds": 0}, "structure_from_the_learned_potentials": {"cell_angstrom": [10.5, 10.5, 30.0], "elements": "O Si O Si O O O Si Si Si Si O O O O O O O Si O O O O O O O O Si Si O O O Si Si Si Si O O O O O Si O Si Si O O Si O O O Si Si Si O O Si O O O O O O O O O O Si Si O O Si O O O Hf Hf O O O O Hf Hf O O Hf O O O Hf Hf O Hf O O O O O O Hf Hf Hf O Hf Hf O O O O O O O O O Hf Hf Hf O O O O Hf Hf O O O Hf O O Hf O Hf Hf O Hf O O O O Hf O O O O O O Tl Cs O Tl Tl Cs Cs O Tl Cs", "tags": "000111001000100001110011001000101100001100001110000111111100111110111110122111221122221221111121112222111211111111122221222222111121212122122222111111111111", "positions_angstrom": [[5.39, 8.342, 5.877], [2.246, 3.444, 5.961], [2.34, 6.485, 7.945], [3.575, 8.969, 10.972], [9.053, 5.272, 10.729], [6.558, 9.136, 12.55], [1.194, 2.421, 5.244], [0.856, 8.887, 6.46], [7.688, 4.615, 10.116], [4.861, 2.137, 6.576], [2.404, 6.354, 6.316], [0.125, 1.775, 7.569], [9.763, 9.399, 10.391], [1.341, 10.381, 6.022], [5.27, 7.155, 8.193], [6.27, 3.005, 6.588], [5.158, 4.375, 8.436], [3.087, 3.894, 9.802], [1.997, 1.187, 11.144], [5.633, 6.648, 12.973], [3.773, 2.955, 5.669], [7.704, 4.504, 8.472], [8.849, 10.349, 12.68], [3.802, 5.041, 12.0], [3.962, 6.274, 5.947], [1.108, 8.76, 8.057], [2.478, 8.052, 10.201], [6.443, 4.4, 7.44], [5.823, 9.786, 6.491], [7.312, 9.922, 5.902], [7.453, 0.06, 10.443], [1.628, 7.661, 5.721], [5.43, 5.297, 12.093], [6.329, 2.677, 11.661], [0.986, 2.712, 8.549], [5.941, 8.342, 9.048], [6.418, 5.698, 6.448], [5.719, 9.681, 8.12], [3.153, 0.041, 10.975], [0.328, 8.516, 12.718], [4.353, 1.982, 8.127], [0.433, 1.247, 6.065], [5.031, 0.62, 6.017], [8.786, 10.09, 6.455], [10.243, 9.748, 11.959], [5.026, 8.617, 10.341], [3.901, 8.588, 12.548], [1.553, 7.498, 8.959], [9.752, 8.802, 6.192], [9.444, 0.815, 5.603], [1.853, 4.984, 5.626], [2.659, 4.053, 11.346], [0.1, 5.15, 10.22], [5.362, 8.28, 13.247], [0.732, 0.567, 11.902], [2.534, 2.539, 11.964], [7.363, 10.462, 12.062], [5.139, 2.593, 10.562], [0.121, 3.906, 9.196], [8.699, 10.322, 8.07], [7.54, 8.231, 9.344], [6.384, 5.449, 10.748], [5.98, 3.885, 12.74], [0.377, 6.602, 9.596], [1.568, 1.715, 9.682], [2.088, 3.343, 7.56], [1.21, 4.825, 11.403], [8.429, 9.631, 9.507], [4.42, 3.174, 9.212], [7.631, 3.139, 10.809], [6.566, 1.322, 12.509], [5.295, 6.881, 6.591], [0.643, 7.662, 21.072], [7.771, 0.574, 24.752], [7.443, 9.324, 22.939], [7.247, 7.622, 19.369], [5.795, 8.889, 16.845], [3.627, 5.431, 18.761], [10.212, 0.579, 24.701], [4.915, 9.331, 22.743], [6.21, 5.905, 19.084], [4.885, 5.692, 20.615], [1.081, 4.074, 23.228], [2.52, 4.073, 24.754], [4.962, 7.579, 24.701], [8.917, 5.824, 24.328], [6.078, 4.025, 21.132], [7.771, 4.074, 24.756], [2.194, 2.324, 22.94], [10.051, 2.45, 20.599], [10.268, 5.791, 20.612], [3.404, 2.444, 18.942], [7.064, 0.481, 19.173], [6.078, 0.513, 21.039], [2.521, 0.573, 24.754], [9.031, 4.19, 20.415], [7.239, 7.71, 17.269], [3.538, 0.623, 20.701], [7.443, 2.326, 22.941], [3.666, 5.824, 24.329], [3.667, 9.323, 24.328], [6.331, 4.076, 23.229], [1.414, 7.521, 17.092], [2.288, 4.021, 19.506], [2.107, 0.675, 18.969], [2.193, 9.324, 22.939], [6.012, 2.166, 19.003], [6.175, 7.528, 21.12], [8.265, 9.36, 19.987], [0.958, 4.077, 21.14], [0.639, 0.609, 21.088], [9.076, 6.852, 19.412], [8.749, 1.478, 19.502], [5.756, 9.184, 19.03], [4.786, 2.319, 20.589], [1.08, 0.574, 23.228], [8.917, 2.325, 24.329], [10.212, 4.08, 24.698], [10.166, 2.331, 22.744], [0.845, 2.518, 19.059], [7.772, 7.574, 24.753], [1.081, 7.574, 23.226], [8.916, 9.324, 24.328], [2.521, 7.573, 24.752], [10.165, 9.334, 22.742], [10.165, 5.833, 22.743], [4.454, 9.301, 20.631], [1.099, 5.702, 19.083], [6.724, 0.134, 17.154], [2.706, 7.348, 18.576], [2.193, 5.823, 22.939], [10.191, 9.374, 20.506], [6.331, 7.574, 23.228], [3.646, 7.377, 20.563], [6.33, 0.574, 23.227], [4.216, 7.688, 17.265], [7.444, 5.824, 22.942], [10.212, 7.579, 24.699], [0.426, 9.896, 18.792], [3.666, 2.323, 24.33], [4.916, 2.33, 22.745], [4.961, 4.078, 24.701], [4.962, 0.576, 24.7], [4.915, 5.833, 22.744], [5.406, 8.586, 14.808], [2.998, 9.293, 19.125], [5.202, 5.521, 16.889], [10.036, 2.296, 16.429], [2.201, 0.69, 17.046], [9.998, 6.219, 17.158], [7.604, 3.962, 18.545], [2.231, 6.953, 14.335], [4.587, 1.982, 16.149], [3.592, 4.067, 20.979], [0.512, 9.561, 16.38], [8.698, 6.929, 13.556]]}, "structure_after_r2SCAN": {"cell_angstrom": [10.5, 10.5, 30.0], "elements": "O Si O Si O O O Si Si Si Si O O O O O O O Si O O O O O O O O Si Si O O O Si Si Si Si O O O O O Si O Si Si O O Si O O O Si Si Si O O Si O O O O O O O O O O Si Si O O Si O O O Hf Hf O O O O Hf Hf O O Hf O O O Hf Hf O Hf O O O O O O Hf Hf Hf O Hf Hf O O O O O O O O O Hf Hf Hf O O O O Hf Hf O O O Hf O O Hf O Hf Hf O Hf O O O O Hf O O O O O O Tl Cs O Tl Tl Cs Cs O Tl Cs", "tags": "000111001000100001110011001000101100001100001110000111111100111110111110122111221122221221111121112222111211111111122221222222111121212122122222111111111111", "positions_angstrom": [[5.39, 8.342, 5.877], [2.246, 3.444, 5.961], [2.34, 6.485, 7.945], [3.563, 8.965, 10.948], [9.051, 5.268, 10.718], [6.441, 9.152, 12.657], [1.194, 2.421, 5.244], [0.856, 8.887, 6.46], [7.697, 4.598, 10.116], [4.861, 2.137, 6.576], [2.404, 6.354, 6.316], [0.125, 1.775, 7.569], [9.762, 9.398, 10.348], [1.341, 10.381, 6.022], [5.27, 7.155, 8.193], [6.27, 3.005, 6.588], [5.158, 4.375, 8.436], [3.077, 3.843, 9.792], [1.957, 1.147, 11.136], [5.626, 6.624, 12.877], [3.773, 2.955, 5.669], [7.704, 4.504, 8.472], [8.809, 10.259, 12.648], [3.813, 4.969, 11.976], [3.962, 6.274, 5.947], [1.108, 8.76, 8.057], [2.488, 8.047, 10.161], [6.443, 4.4, 7.44], [5.823, 9.786, 6.491], [7.312, 9.922, 5.902], [7.396, -0.028, 10.451], [1.628, 7.661, 5.721], [5.434, 5.253, 12.059], [6.36, 2.657, 11.65], [0.986, 2.712, 8.549], [5.941, 8.342, 9.048], [6.418, 5.698, 6.448], [5.719, 9.681, 8.12], [3.141, 0.036, 10.931], [0.259, 8.396, 12.645], [4.353, 1.982, 8.127], [0.433, 1.247, 6.065], [5.031, 0.62, 6.017], [8.786, 10.09, 6.455], [10.21, 9.667, 11.94], [5.029, 8.627, 10.333], [3.813, 8.532, 12.496], [1.553, 7.498, 8.959], [9.752, 8.802, 6.192], [9.444, 0.815, 5.603], [1.853, 4.984, 5.626], [2.646, 4.016, 11.338], [0.098, 5.154, 10.226], [5.24, 8.202, 13.234], [0.719, 0.482, 11.904], [2.477, 2.505, 11.951], [7.308, 10.396, 12.078], [5.16, 2.573, 10.553], [0.121, 3.906, 9.196], [8.699, 10.322, 8.07], [7.543, 8.207, 9.291], [6.372, 5.405, 10.701], [6.024, 3.87, 12.711], [0.376, 6.596, 9.575], [1.526, 1.69, 9.676], [2.088, 3.343, 7.56], [1.214, 4.814, 11.387], [8.415, 9.61, 9.502], [4.433, 3.166, 9.223], [7.656, 3.107, 10.778], [6.589, 1.305, 12.488], [5.295, 6.881, 6.591], [0.1, 6.826, 21.024], [7.198, -0.256, 24.694], [6.87, 8.494, 22.88], [6.719, 6.812, 19.321], [5.334, 8.18, 16.86], [3.098, 4.59, 18.622], [9.639, -0.251, 24.643], [4.342, 8.501, 22.684], [5.663, 5.116, 18.999], [4.347, 4.863, 20.544], [0.508, 3.244, 23.169], [1.947, 3.243, 24.696], [4.389, 6.749, 24.642], [8.344, 4.994, 24.269], [5.52, 3.202, 21.055], [7.198, 3.244, 24.698], [1.621, 1.494, 22.881], [9.514, 1.644, 20.548], [9.734, 4.966, 20.559], [2.834, 1.589, 18.904], [6.542, -0.312, 19.18], [5.505, -0.313, 20.997], [1.948, -0.257, 24.695], [8.487, 3.376, 20.354], [6.736, 6.942, 17.199], [2.965, -0.227, 20.654], [6.87, 1.496, 22.882], [3.093, 4.994, 24.27], [3.094, 8.493, 24.269], [5.758, 3.246, 23.17], [0.909, 6.687, 16.976], [1.742, 3.203, 19.42], [1.547, -0.171, 18.974], [1.62, 8.494, 22.881], [5.446, 1.348, 18.976], [5.62, 6.714, 21.049], [7.714, 8.549, 19.961], [0.417, 3.253, 21.064], [0.09, -0.221, 21.01], [8.539, 6.047, 19.373], [8.212, 0.69, 19.433], [5.226, 8.386, 18.972], [4.211, 1.491, 20.547], [0.507, -0.256, 23.17], [8.344, 1.495, 24.271], [9.639, 3.25, 24.64], [9.593, 1.501, 22.685], [0.288, 1.696, 18.986], [7.199, 6.744, 24.695], [0.508, 6.744, 23.167], [8.344, 8.494, 24.27], [1.948, 6.743, 24.693], [9.592, 8.504, 22.684], [9.592, 5.003, 22.684], [3.906, 8.462, 20.579], [0.555, 4.887, 19.002], [6.296, -0.603, 17.159], [2.223, 6.524, 18.448], [1.62, 4.993, 22.881], [9.63, 8.522, 20.483], [5.758, 6.744, 23.169], [3.101, 6.535, 20.45], [5.757, -0.256, 23.169], [3.718, 6.928, 17.097], [6.871, 4.994, 22.883], [9.639, 6.749, 24.64], [-0.124, 9.026, 18.763], [3.093, 1.493, 24.271], [4.343, 1.5, 22.687], [4.388, 3.248, 24.642], [4.389, -0.254, 24.641], [4.342, 5.003, 22.686], [5.091, 8.332, 14.794], [2.48, 8.46, 19.034], [4.776, 4.768, 16.767], [9.35, 1.41, 16.458], [1.631, -0.171, 17.027], [9.52, 5.325, 17.122], [7.039, 3.144, 18.506], [2.152, 6.815, 14.385], [4.035, 1.186, 16.275], [3.034, 3.259, 20.892], [-0.047, 8.767, 16.44], [8.586, 6.968, 13.87]]}, "run_times": ["melt and quench of 2 cells with the learned potential PET-MAD, 64 runs (156 atoms): 1,880 to 4,487 s each on 4 vCPUs (AMD EPYC, Intel Xeon).", "r²SCAN relaxation, 124 runs (156 atoms): 123 to 1,184 s each on 16 vCPUs (AMD EPYC, Intel Xeon).", "HSE06 single point, 4 runs (156 atoms): 455 to 1,571 s each on 16 vCPUs (AMD EPYC, Intel Xeon)."]}